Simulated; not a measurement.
{"material": "amorphous SiO₂/largely crystalline HfO₂ with an oxide layer of 50% Ce and 50% Yb, at 3.6×10¹⁴ cations/cm²", "family": "thinner and thicker dipole layers between amorphous silica and largely crystalline hafnia", "design": {"dopant": "Ce", "codopant": "Yb", "share": 50, "cations": 4}, "added_cations_1e14_per_cm2": {"Ce": 1.81, "Yb": 1.81}, "method": "Learned potentials made this structure. NEP89 quenched the two films, and PET-MAD relaxed them, and then, with every mass set to 25 u, melted the middle of the stack at 5000 K, held it at 3200 K for 4.5 ps, cooled it to 1400 K in 9 ps and then to 100 K, and relaxed it. r²SCAN in VASP at 420 eV (PAW, Γ point, dipole correction) then relaxed it for up to 12 steps, towards 0.12 eV/Å. Atoms tagged 0 stayed where the potentials put them, and those tagged 2 moved as one body. A threshold shift is the vacuum step of a blank, which is the same stack with a layer of HfO₂, less this stack's. The learned potential is poor for open 4f shells, so it melted Lu in place of Yb, and only the DFT relaxation tells the two apart. There Yb is trivalent, with its 4f electrons held in the core, so their levels are left out of the gap. Our DFT code has no PAW file of Eu, Gd or Yb with 4f in the core, so VASP calculated these cells. The undoped ones are our DFT code's. The blank's layer has as many cations as this one. What HSE06 adds to the blank is taken from a blank with eight. No cell was tested for whether bonds still join the silica to the hafnia.", "check_against_measurements": "At this dose the method failed its check. With La, Al and Y, mean shifts from the blank were 0.165 V off, where predicting no shift gives 0.166, though the three came out in the measured order. From the stack with no layer, which wasn't the check's zero, they were 0.05 V off. The measured values were interpolated or scaled from other doses, and the other elements and quantities are unchecked at this one. No measured shift was compared for Ce. No measured shift was compared for Yb.", "limits": "There is no silicon channel, gate metal or fixed charge, and the layer was put at the interface by hand. The potentials have no explicit long-range electrostatics. PET-MAD's energies favour large dipoles more than r²SCAN's do, so it probably exaggerates differences between layers. The slab's free faces can set its gap. The melt's height is fixed by an assumed volume for each oxide, which the added thickness mostly repeats.", "note": "This is one small glass. Its step scatters from glass to glass by 0.6 to 1.2 V, depending on the layer, so only the mean of many is a prediction. A state's shares are of its weight inside VASP's PAW spheres, and another division would give other shares.", "zero_of_the_shifts": "The blank only adds HfO₂ to HfO₂, which should shift nothing, yet its vacuum step lies 0.21 ± 0.05 V from that of the stack with no layer, for an unknown cause. So the zero of these shifts is unsure by about that much, and those from the blank were mostly more negative than the measured ones.", "threshold_shift_of_all_cells_V": {"mean": -0.228, "standard_error": 0.074, "cells": 122, "mean_from_the_stack_with_no_layer": -0.015}, "r2SCAN": {"vacuum_step_hafnia_less_silica_eV": -0.441, "slab_gap_eV": 0.979, "highest_filled_state_shares": {"O": 0.94, "Si": 0.0, "Hf": 0.06, "Yb": 0.0, "Ce": 0.0}, "lowest_empty_state_shares": {"O": 0.02, "Si": 0.0, "Hf": 0.0, "Yb": 0.0, "Ce": 0.97}, "threshold_shift_V": -1.219, "largest_force_left_eV_per_angstrom": 0.311, "dopants": {"Ce": {"effective_coordination_number": 4.73, "oxygen_bond_angstrom": 2.199, "share_of_its_oxygens_on_Si": 0.4, "share_of_its_oxygens_on_Hf": 0.7}, "Yb": {"effective_coordination_number": 6.24, "oxygen_bond_angstrom": 2.249, "share_of_its_oxygens_on_Si": 0.5, "share_of_its_oxygens_on_Hf": 0.71}}, "Si_O_Si_bridges": 39, "oxygens_on_one_Si": 18, "O_O_bonds": 0}, "structure_from_the_learned_potentials": {"cell_angstrom": [10.5, 10.5, 28.0], "elements": "O Si O O O O Si O O O Si O O O Si O O Si O Si O Si O O O Si O Si Si O Si Si O O O O Si O O O O O Si O O O O O Si Si Si Si O O O O O O O O Si O O Si Si Si O O Si O Si O O Hf O Hf Hf Hf Hf O Hf O Hf Hf O O Hf O Hf O Hf O Hf O O Hf O O O Hf O Hf O O O O O O O O O O Hf O O O O O O O O O O O Hf Hf Hf O Hf O O Hf O O O O Hf O Hf O Hf O O O Yb Ce O O O O Ce O Yb O O", "tags": "01010000100110100100010101110100001000111101111011010101101111101001001111221122122112121211222211111221222112212122211112221221111212111222212111111111111", "positions_angstrom": [[2.121, 7.28, 5.289], [7.228, 9.018, 9.728], [10.264, 1.556, 8.024], [5.05, 8.241, 12.858], [2.691, 8.242, 7.778], [8.355, 8.876, 6.843], [4.831, 10.38, 6.172], [0.05, 10.174, 6.063], [7.809, 0.303, 12.683], [6.27, 8.581, 8.411], [0.687, 0.964, 6.8], [0.648, 9.874, 10.535], [1.213, 2.624, 10.186], [10.127, 7.461, 5.66], [10.269, 8.471, 10.484], [0.096, 8.623, 8.076], [5.405, 4.219, 6.439], [5.747, 5.042, 10.131], [1.073, 3.748, 7.629], [0.381, 2.865, 8.783], [3.674, 9.359, 5.594], [8.518, 3.893, 10.558], [3.021, 3.514, 5.766], [7.816, 2.462, 10.917], [0.8, 4.905, 5.305], [3.511, 8.774, 13.017], [2.584, 7.814, 13.867], [5.294, 3.032, 12.223], [0.868, 6.426, 5.872], [5.139, 3.659, 10.723], [1.425, 3.586, 6.053], [3.498, 0.993, 8.395], [4.831, 1.484, 5.698], [4.603, 10.494, 7.765], [7.01, 0.091, 10.085], [6.742, 6.724, 6.682], [9.913, 8.779, 6.613], [4.023, 2.496, 7.997], [3.146, 0.55, 9.884], [1.398, 3.257, 13.015], [8.885, 6.933, 14.96], [7.352, 4.9, 10.029], [6.857, 8.356, 6.925], [5.239, 6.122, 11.233], [8.838, 8.751, 9.721], [9.577, 3.681, 9.35], [7.112, 6.654, 13.122], [1.055, 6.288, 7.491], [6.044, 7.24, 12.062], [9.03, 8.482, 15.359], [1.317, 7.613, 8.381], [8.823, 2.276, 16.648], [0.813, 2.128, 5.65], [9.844, 7.847, 11.914], [2.126, 0.716, 7.543], [4.753, 1.58, 15.457], [3.941, 3.011, 13.081], [6.137, 9.443, 5.929], [5.692, 1.456, 11.982], [0.943, 7.398, 9.939], [2.158, 10.325, 10.939], [9.153, 4.661, 11.831], [4.47, 5.871, 14.875], [5.452, 5.758, 7.052], [7.158, 1.058, 11.379], [3.242, 7.932, 6.261], [4.287, 6.706, 6.445], [6.758, 8.153, 10.975], [4.372, 2.923, 6.454], [5.309, 5.519, 8.659], [0.977, 2.323, 11.793], [9.966, 9.536, 14.523], [6.202, 3.795, 13.342], [9.214, 6.314, 12.942], [2.583, 3.46, 20.69], [4.333, 4.874, 21.176], [3.175, 7.348, 15.72], [9.474, 4.486, 18.386], [4.333, 10.121, 21.189], [6.087, 5.986, 20.896], [6.191, 8.843, 18.466], [9.582, 3.456, 20.694], [0.833, 4.872, 21.176], [2.503, 5.796, 18.495], [2.118, 5.737, 16.522], [2.583, 0.734, 20.893], [9.769, 8.127, 18.703], [4.332, 8.748, 22.661], [4.398, 0.975, 17.433], [7.829, 3.499, 22.649], [2.481, 8.989, 18.496], [6.627, 7.265, 17.508], [9.584, 2.206, 22.278], [2.582, 8.708, 20.706], [4.329, 3.502, 22.647], [0.834, 10.12, 21.189], [4.92, 2.456, 18.428], [0.881, 4.659, 19.034], [2.916, 3.363, 15.461], [0.624, 10.442, 16.538], [6.065, 4.523, 16.402], [7.835, 4.872, 21.179], [0.832, 6.306, 22.707], [7.974, 9.377, 19.041], [4.334, 1.063, 22.706], [6.08, 3.462, 20.692], [6.08, 8.709, 20.706], [7.835, 2.886, 17.764], [3.749, 10.202, 13.776], [0.834, 1.062, 22.708], [0.836, 3.5, 22.647], [0.637, 9.812, 18.848], [2.583, 7.453, 22.285], [3.664, 7.446, 17.877], [7.838, 6.306, 22.71], [9.583, 0.729, 20.898], [6.085, 0.734, 20.896], [8.298, 1.785, 15.168], [9.717, 1.106, 17.269], [7.488, 8.939, 15.149], [4.328, 5.018, 19.01], [9.584, 5.984, 20.892], [9.581, 8.706, 20.705], [4.333, 6.307, 22.705], [6.055, 4.048, 18.367], [7.832, 10.12, 21.191], [6.083, 2.21, 22.277], [1.232, 7.354, 18.912], [9.424, 0.848, 13.798], [7.685, 4.951, 19.16], [1.854, 8.734, 16.486], [2.584, 2.21, 22.275], [4.314, 9.932, 18.982], [2.582, 5.986, 20.891], [4.915, 8.406, 15.537], [9.829, 3.624, 16.505], [4.839, 3.927, 14.892], [7.833, 1.061, 22.711], [9.585, 7.452, 22.285], [0.833, 8.747, 22.661], [6.085, 7.455, 22.287], [9.456, 6.341, 17.898], [7.828, 8.746, 22.663], [2.449, 0.531, 17.278], [2.772, 1.592, 14.131], [5.862, 10.236, 14.73], [6.018, 10.333, 17.049], [0.368, 5.717, 13.844], [2.926, 9.056, 11.536], [9.637, 8.847, 16.814], [1.049, 4.296, 15.048], [10.022, 1.742, 12.15], [6.446, 6.778, 15.504], [1.975, 0.996, 12.067], [0.734, 1.237, 14.918]]}, "structure_after_r2SCAN": {"cell_angstrom": [10.5, 10.5, 28.0], "elements": "O Si O O O O Si O O O Si O O O Si O O Si O Si O Si O O O Si O Si Si O Si Si O O O O Si O O O O O Si O O O O O Si Si Si Si O O O O O O O O Si O O Si Si Si O O Si O Si O O Hf O Hf Hf Hf Hf O Hf O Hf Hf O O Hf O Hf O Hf O Hf O O Hf O O O Hf O Hf O O O O O O O O O O Hf O O O O O O O O O O O Hf Hf Hf O Hf O O Hf O O O O Hf O Hf O Hf O O O Yb Ce O O O O Ce O Yb O O", "tags": "01010000100110100100010101110100001000111101111011010101101111101001001111221122122112121211222211111221222112212122211112221221111212111222212111111111111", "positions_angstrom": [[2.121, 7.28, 5.289], [7.234, 8.988, 9.729], [10.264, 1.556, 8.024], [5.072, 8.255, 12.76], [2.691, 8.242, 7.778], [8.355, 8.876, 6.843], [4.831, 10.38, 6.172], [0.05, 10.174, 6.063], [7.847, 0.297, 12.687], [6.27, 8.581, 8.411], [0.687, 0.964, 6.8], [0.644, 9.893, 10.529], [1.259, 2.637, 10.158], [10.127, 7.461, 5.66], [10.266, 8.489, 10.471], [0.096, 8.623, 8.076], [5.405, 4.219, 6.439], [5.742, 4.998, 10.116], [1.073, 3.748, 7.629], [0.381, 2.865, 8.783], [3.674, 9.359, 5.594], [8.509, 3.868, 10.564], [3.021, 3.514, 5.766], [7.809, 2.432, 10.905], [0.8, 4.905, 5.305], [3.53, 8.761, 12.966], [2.621, 7.777, 13.81], [5.295, 3.004, 12.19], [0.868, 6.426, 5.872], [5.138, 3.599, 10.676], [1.425, 3.586, 6.053], [3.498, 0.993, 8.395], [4.831, 1.484, 5.698], [4.603, 10.494, 7.765], [6.978, 0.041, 10.126], [6.742, 6.724, 6.682], [9.913, 8.779, 6.613], [4.023, 2.496, 7.997], [3.151, 0.555, 9.88], [1.434, 3.29, 12.98], [8.928, 6.951, 14.902], [7.345, 4.856, 10.002], [6.857, 8.356, 6.925], [5.238, 6.055, 11.244], [8.848, 8.776, 9.694], [9.586, 3.67, 9.37], [7.115, 6.632, 13.117], [1.055, 6.288, 7.491], [6.054, 7.192, 12.036], [9.096, 8.51, 15.273], [1.317, 7.613, 8.381], [8.912, 2.336, 16.563], [0.813, 2.128, 5.65], [9.82, 7.858, 11.892], [2.126, 0.716, 7.543], [4.819, 1.584, 15.361], [3.944, 3.025, 13.048], [6.137, 9.443, 5.929], [5.694, 1.419, 12.004], [0.941, 7.41, 9.937], [2.158, 10.332, 10.931], [9.127, 4.661, 11.828], [4.5, 5.861, 14.821], [5.452, 5.758, 7.052], [7.163, 1.033, 11.394], [3.242, 7.932, 6.261], [4.287, 6.706, 6.445], [6.819, 8.026, 10.92], [4.372, 2.923, 6.454], [5.309, 5.519, 8.659], [1.016, 2.348, 11.762], [10.015, 9.553, 14.41], [6.23, 3.772, 13.282], [9.216, 6.322, 12.906], [2.639, 3.522, 20.56], [4.389, 4.936, 21.046], [3.231, 7.37, 15.66], [9.538, 4.542, 18.296], [4.389, 10.183, 21.06], [6.144, 6.048, 20.766], [6.242, 8.869, 18.375], [9.638, 3.518, 20.564], [0.889, 4.933, 21.046], [2.564, 5.844, 18.417], [2.18, 5.775, 16.448], [2.639, 0.796, 20.764], [9.837, 8.164, 18.601], [4.388, 8.809, 22.531], [4.459, 1.007, 17.341], [7.885, 3.561, 22.519], [2.548, 9.021, 18.399], [6.654, 7.274, 17.453], [9.64, 2.267, 22.148], [2.638, 8.77, 20.576], [4.386, 3.564, 22.517], [0.89, 10.182, 21.06], [5.034, 2.494, 18.283], [0.941, 4.73, 18.924], [2.984, 3.368, 15.433], [0.691, 10.477, 16.481], [6.148, 4.56, 16.303], [7.891, 4.934, 21.049], [0.889, 6.368, 22.577], [8.028, 9.398, 18.901], [4.39, 1.125, 22.576], [6.136, 3.524, 20.562], [6.137, 8.771, 20.576], [7.914, 2.955, 17.663], [3.755, 10.183, 13.742], [0.89, 1.124, 22.578], [0.892, 3.562, 22.517], [0.708, 9.856, 18.718], [2.64, 7.515, 22.155], [3.725, 7.484, 17.791], [7.895, 6.368, 22.58], [9.639, 0.791, 20.768], [6.141, 0.796, 20.766], [8.395, 1.868, 15.074], [9.781, 1.144, 17.18], [7.551, 8.968, 15.098], [4.393, 5.058, 18.89], [9.64, 6.046, 20.762], [9.637, 8.767, 20.575], [4.389, 6.369, 22.575], [6.131, 4.101, 18.29], [7.888, 10.181, 21.062], [6.14, 2.272, 22.147], [1.295, 7.409, 18.801], [9.499, 0.882, 13.746], [7.751, 5.005, 19.048], [1.942, 8.782, 16.391], [2.64, 2.272, 22.145], [4.371, 9.987, 18.871], [2.638, 6.048, 20.761], [4.977, 8.386, 15.416], [9.934, 3.673, 16.431], [4.894, 3.932, 14.84], [7.89, 1.122, 22.581], [9.641, 7.514, 22.155], [0.89, 8.809, 22.531], [6.141, 7.517, 22.157], [9.529, 6.387, 17.797], [7.885, 8.808, 22.533], [2.519, 0.588, 17.151], [2.815, 1.588, 14.109], [5.897, 10.226, 14.643], [6.026, 10.319, 16.919], [0.382, 5.739, 13.768], [2.92, 9.05, 11.5], [9.73, 8.879, 16.718], [1.14, 4.353, 14.986], [10.051, 1.78, 12.095], [6.507, 6.762, 15.463], [1.989, 1.005, 12.061], [0.78, 1.253, 14.844]]}, "run_times": ["melt and quench of 2 cells with the learned potential PET-MAD, 64 runs (155 atoms): 1,972 to 4,486 s each on 4 vCPUs (AMD EPYC, Intel Xeon).", "r²SCAN relaxation in VASP, 128 runs (155 atoms): 1,279 to 12,850 s each on 16 vCPUs (AMD EPYC, Intel Xeon).", "HSE06 single point in VASP, 4 runs (155 atoms): 1,274 to 2,523 s each on 16 vCPUs (AMD EPYC, Intel Xeon)."]}